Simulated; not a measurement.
{"material": "amorphous Sb₂₀Te₈₀", "family": "selector and phase-change alloys", "design": {"base": "Te", "second": "Sb", "second_percent": 20, "third": null, "third_percent": 0, "fourth": null, "fourth_percent": 0}, "nominal_atomic_percent": {"Sb": 20.0, "Te": 80.0}, "method": "One cell of this glass, which learned potentials quenched from the melt and DFT then relaxed. One cell's values scatter about the glass's. The melts were cooled under a load, which was chosen to bring six trial glasses near their measured densities. So fast a quench leaves more disorder than a real glass has, and the composition may really crystallise or unmix. VASP then calculated the cells in r²SCAN+rVV10 at one k-point, without spin. A cell counts as relaxed if no force is over 0.15 eV/Å. A learned potential proposes how the ions follow a strain or a field, and directions in which it slides are pinned. That can leave one cell's modulus a fifth too high. The moduli are Voigt's averages, an upper bound. Neighbours are counted within 0.4 Å of the sum of their covalent radii but not across four-membered rings, and their means are over the atoms. The mean bond length averages each kind of bond's median. The formation energy is from the elements' crystals and molecules, whose runs had their own cutoff and k-meshes, with no correction. The electrons' responses are plain r²SCAN's. The spectrum is of independent electrons on a finer mesh, with the empty bands raised by HSE06's shift. Tauc's line is fitted where α is 100,000 to 400,000 per cm. The index is at 1550 nm, from that spectrum alone. The index leaves out the defects' absorption, below the Tauc gap or under 0.25 eV in r²SCAN. A nearly gapless cell's index can be a fifth from the others'.", "check_against_measurements": {"summary": "Against measurements on chalcogenide films and glasses, this method's mean error, and its root-mean-square error in a change, were: density 3% low and 4% (32 cases, and 1 with no value); Young's modulus 14% low and 20% (32 cases); index 7% high and 11% (18 cases); dielectric constant κ 4% high and 24% (8 cases, and 2 with no value); Tauc gap 22% low and 29% (27 cases). Over amorphous materials of all sorts, they were 1% high and 2% for 50 bond lengths, and 1% high and 13% for 53 coordination numbers. Between like materials the Tauc gap did no better than predicting no change. There were too few cases to judge dielectric constant κ. No formation energy or thermal conductivity was compared.", "properties": {"density": {"bar": "met", "least_change_taken_as_resolved": "10%"}, "Young's modulus": {"bar": "missed, with an error in a change of 20%, against a bar of 13% and 44% for predicting no change", "least_change_taken_as_resolved": "22%"}, "refractive index": {"bar": "missed, with an error in a change of 11%, against a bar of 3.5% and 22% for predicting no change", "least_change_taken_as_resolved": "13%"}, "mean bond length": {"bar": "missed, with an error in a change of 2.7% among films, against a bar of 2% and 22% for predicting no change", "least_change_taken_as_resolved": "4%"}, "mean coordination number": {"bar": "missed, with an error in a change of 13% (15% among films), against a bar of 10% and 69% for predicting no change", "least_change_taken_as_resolved": "17%"}}, "failed": {"Tauc gap, between like materials": "an error in a change of 29%, against a bar of 9% and 24% for predicting no change"}}, "atoms_in_the_cell": {"Sb": 20, "Te": 80}, "density_g_per_cm3": 5.838, "mean_coordination": 2.58, "mean_bond_length_angstrom": 2.917, "formation_energy_ev_per_atom": 0.061, "refractive_index": 5.449, "tauc_gap_ev": 0.418, "hse06_gap_between_levels_at_gamma_ev": 0.446, "failures": ["It gave no response to a field. Its gap in r²SCAN is under 0.25 eV, which is too narrow for a finite field.", "It gave no elastic constants. The learned potential, which proposes the ions' moves, kept sliding into other minima."], "structure_from_the_learned_potential": {"cubic_cell_side_angstrom": 15.119, "positions_angstrom": {"Sb": [[2.189, 5.088, 1.696], [5.706, 4.036, 9.885], [12.114, 8.692, 1.829], [0.174, 2.422, 13.994], [8.841, 1.719, 8.168], [4.536, 3.673, 5.882], [13.624, 0.313, 11.08], [5.074, 10.239, 13.555], [7.869, 8.342, 0.931], [12.236, 8.949, 7.925], [5.053, 14.827, 11.174], [0.854, 9.683, 11.01], [9.206, 14.277, 3.797], [5.942, 14.842, 5.765], [13.878, 14.741, 4.64], [14.771, 12.547, 8.214], [8.16, 6.576, 12.297], [8.95, 1.907, 12.434], [6.975, 1.265, 0.722], [13.081, 4.232, 1.705]], "Te": [[2.206, 9.141, 3.085], [2.794, 1.203, 14.274], [9.506, 5.449, 7.306], [1.315, 12.969, 4.918], [5.032, 13.36, 13.902], [11.395, 13.677, 10.812], [12.247, 5.934, 7.841], [8.762, 3.882, 10.262], [5.747, 7.101, 10.822], [2.202, 10.271, 14.096], [0.577, 3.657, 9.299], [6.655, 5.487, 14.485], [9.408, 8.553, 8.467], [3.55, 10.518, 10.384], [11.366, 1.404, 4.667], [11.672, 1.949, 7.914], [12.224, 3.184, 13.756], [11.93, 12.183, 7.707], [3.405, 9.173, 7.815], [6.141, 1.919, 12.69], [14.67, 6.779, 1.555], [8.756, 14.896, 10.264], [4.545, 12.479, 6.814], [7.516, 7.552, 4.294], [5.72, 10.301, 1.181], [13.096, 4.416, 4.671], [2.819, 13.204, 9.244], [0.038, 10.44, 4.588], [9.582, 5.719, 4.359], [12.4, 8.913, 14.048], [1.639, 6.928, 11.005], [6.773, 11.635, 8.931], [11.16, 5.899, 13.619], [6.159, 5.471, 7.386], [1.945, 12.952, 1.916], [12.213, 12.437, 4.939], [0.185, 6.409, 8.664], [14.425, 6.916, 4.938], [0.325, 9.494, 8.119], [2.637, 1.181, 11.445], [5.548, 1.284, 8.543], [4.537, 3.33, 1.712], [8.604, 14.027, 6.558], [14.498, 0.337, 7.78], [9.673, 10.489, 1.884], [7.765, 1.58, 3.545], [9.202, 10.724, 10.202], [6.398, 13.271, 3.256], [6.166, 4.641, 3.547], [2.232, 5.25, 4.937], [3.707, 7.842, 5.007], [12.179, 6.209, 10.911], [2.748, 0.715, 4.973], [12.941, 11.633, 14.247], [2.213, 0.732, 8.029], [1.966, 13.07, 14.078], [9.232, 14.743, 15.027], [14.245, 12.409, 11.006], [9.358, 9.925, 4.658], [3.972, 7.335, 1.342], [3.348, 0.29, 2.163], [8.66, 3.494, 0.057], [0.001, 6.758, 13.808], [7.872, 12.95, 13.384], [2.035, 4.791, 13.916], [12.63, 8.994, 10.878], [13.34, 0.162, 13.894], [6.086, 10.959, 4.845], [0.47, 2.693, 5.016], [8.399, 9.218, 13.388], [11.882, 8.48, 4.917], [3.109, 4.543, 8.461], [11.515, 1.441, 1.87], [0.218, 2.434, 1.724], [10.397, 6.299, 1.496], [14.176, 11.121, 1.7], [4.368, 7.37, 13.472], [12.954, 13.923, 1.964], [12.191, 2.815, 10.614], [6.302, 9.207, 7.646]]}}, "structure_relaxed_by_dft": {"cubic_cell_side_angstrom": 15.321, "positions_angstrom": {"Sb": [[2.34, 4.923, 1.971], [5.639, 3.668, 10.119], [12.547, 8.746, 1.676], [0.515, 2.905, 13.942], [8.863, 1.596, 8.019], [4.048, 3.357, 6.67], [13.815, 0.636, 11.185], [4.994, 10.567, 13.398], [8.336, 8.303, 0.702], [11.315, 8.829, 7.717], [5.479, 14.557, 11.861], [0.989, 10.023, 11.63], [9.67, 14.45, 3.922], [6.047, 15.252, 4.64], [13.929, 14.636, 4.57], [14.948, 12.511, 8.519], [8.474, 6.606, 12.312], [9.181, 1.811, 12.168], [7.262, 1.346, 0.599], [13.385, 4.373, 1.681]], "Te": [[2.266, 9.283, 3.17], [2.921, 1.293, 14.432], [9.324, 5.368, 7.08], [1.635, 12.985, 5.22], [5.233, 13.568, 14.532], [11.88, 13.813, 11.131], [11.931, 5.994, 7.651], [8.612, 3.795, 10.197], [6.068, 7.274, 10.932], [2.323, 10.671, 14.304], [0.444, 3.529, 10.777], [6.978, 5.563, 14.573], [8.691, 8.112, 8.507], [3.463, 10.874, 10.364], [11.727, 1.285, 4.669], [11.664, 2.236, 8.018], [12.724, 3.873, 13.841], [11.983, 12.841, 8.012], [2.778, 9.244, 7.777], [6.339, 1.729, 12.851], [15.046, 6.77, 1.591], [9.014, 15.028, 10.172], [4.342, 12.887, 6.35], [7.65, 7.724, 4.082], [5.867, 10.105, 0.902], [13.191, 4.61, 4.649], [2.574, 13.719, 9.182], [0.278, 10.563, 4.936], [9.684, 5.852, 4.145], [13.901, 9.201, 13.489], [2.075, 7.299, 11.496], [6.287, 11.558, 8.943], [11.76, 6.5, 13.737], [5.651, 5.467, 7.84], [2.333, 13.268, 2.159], [12.243, 12.477, 5.207], [15.191, 6.468, 9.73], [14.677, 6.927, 5.135], [15.012, 9.207, 8.905], [2.768, 0.097, 11.661], [5.498, 1.342, 8.46], [4.897, 3.5, 2.091], [8.465, 14.264, 6.472], [14.337, 15.18, 7.831], [10.013, 10.535, 1.701], [8.184, 1.604, 3.471], [8.802, 10.637, 9.889], [6.917, 13.238, 2.881], [5.801, 4.344, 4.575], [1.853, 5.038, 5.186], [3.418, 7.737, 5.192], [12.102, 6.613, 10.845], [2.536, 0.848, 5.339], [13.486, 11.686, 14.548], [1.644, 0.909, 8.178], [2.232, 13.769, 14.588], [9.442, 14.892, 0.029], [14.66, 12.847, 11.357], [9.121, 10.068, 4.339], [4.361, 7.867, 1.458], [3.729, 0.415, 2.531], [8.942, 3.559, 15.212], [0.641, 6.821, 14.154], [8.088, 13.058, 13.728], [2.808, 4.925, 14.383], [11.951, 9.361, 10.455], [13.971, 0.63, 14.023], [5.996, 11.249, 4.853], [0.217, 2.592, 5.142], [8.936, 9.221, 13.421], [12.571, 8.741, 4.499], [2.657, 4.598, 9.383], [11.795, 1.469, 1.858], [0.472, 2.685, 1.662], [10.752, 6.374, 1.343], [14.516, 11.329, 1.837], [4.658, 7.63, 13.336], [13.051, 14.037, 1.862], [12.028, 2.957, 10.826], [5.627, 9.366, 7.323]]}}, "run_times": ["melt and quench on a learned NEP in LAMMPS, and an anneal on PET-MAD-S 1.6, 6 runs (100 atoms): 637 to 1,322 s each on 4 vCPUs (AMD EPYC, Intel Xeon).", "r²SCAN+rVV10 relaxation in VASP, 5 runs (100 atoms): 1,163 to 2,807 s each on 16 vCPUs (AMD EPYC).", "a step, with no result, 3 runs: 114 to 154 s each on 16 vCPUs (AMD EPYC).", "r²SCAN+rVV10 elastic constants in VASP, 4 runs (100 atoms): 855 to 2,400 s each on 16 vCPUs (AMD EPYC, Intel Xeon).", "HSE06 levels in VASP, 3 runs (100 atoms): 260 to 359 s each on 16 vCPUs (AMD EPYC).", "r²SCAN optical spectrum in VASP, 3 runs (100 atoms): 537 to 629 s each on 16 vCPUs (AMD EPYC, Intel Xeon).", "r²SCAN+rVV10 elastic constants in VASP, with no result: 246 s on 16 vCPUs (AMD EPYC)."]}